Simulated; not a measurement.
{"formula": "Rb4La3YS8", "space_group": "R-3m", "property": "orbital make-up of the electronic states", "method": {"name": "r²SCAN+rVV10, with Löwdin's projections of the states", "program": "our DFT code", "known_error": "In our tests on 61 crystals, our DFT code and VASP agreed within 0.05 eV on a centre and 1 point on a share nine times in ten, but another choice of orbitals often changes a share by 10 to 60% of itself, and typically moves a centre by 0.1 eV, or by 0.3 for an early metal's d and 0.7 for a metal's p."}, "notes": ["Our DFT code projects the states on free atoms' orbitals, made orthogonal by Löwdin's method, and our own script averages over energy, so counts and shares are approximate.", "A shell's centre is the mean energy of the middle 80% of its filled states, over all its element's atoms, and its marks are the means around their 10% and 90% points. Its count includes its share of the bonds, so a formally empty shell has one too.", "Energies are from the valence-band top, and states are counted down to −12 eV, or −17 for Rb 4p, La 5d, Y 4d and S 3p. A shell may have gaps between its marks, so its centre is a mean and needn't be a level. Weight in a distant band can pull a mark far out, and the centre too.", "The shares of the highest filled and the lowest empty state are means over any states that are degenerate with them. Those within 0.3 eV can differ, since a flatter band nearby can outweigh that state.", "The rest of the states lies in shells that aren't named, such as most elements' outer s, or in no orbital, as between the atoms. Most metals' empty p shells aren't projected on, so their neighbours' counts and shares take in part of that weight.", "The d shells of La and Y are wide enough to take in part of the neighbours' states, so their weight in the filled states can be too high.", "The f shell of La is empty in the free atom, so its count is mixed in from other states, and its weight in the filled states depends much on the projection.", "These states are calculated without spin–orbit coupling, which would split Rb 4p.", "The remaining notes are on the crystal's structure and ground state.", "The gap in r²SCAN+rVV10 is typically 20 to 30% too narrow, by our tests."], "structure": {"cell": {"a": 8.466, "c": 22.824}, "sites": [["Rb", "3a", 0, 0, 0], ["Rb", "9e", 0.5, 0, 0], ["La", "9d", 0.5, 0, 0.5], ["Y", "3b", 0, 0, 0.5], ["S", "6c", 0, 0, 0.2342], ["S", "18h", 0.1611, 0.8389, 0.566]], "relaxed_in": "r²SCAN+rVV10", "starting_structure": "a calculated one from the Alexandria database"}, "values": {"filled_shells": {"Rb 4p": {"electrons_per_atom": 6.0, "centre_eV": -9.83, "lower_mark_eV": -10.5, "upper_mark_eV": -9.5}, "La 5d": {"electrons_per_atom": 1.7, "centre_eV": null, "lower_mark_eV": null, "upper_mark_eV": -0.8}, "La 4f": {"electrons_per_atom": 0.2, "centre_eV": -0.59, "lower_mark_eV": -3.7, "upper_mark_eV": -0.2}, "Y 4d": {"electrons_per_atom": 1.7, "centre_eV": null, "lower_mark_eV": null, "upper_mark_eV": -0.8}, "S 3p": {"electrons_per_atom": 4.9, "centre_eV": -1.03, "lower_mark_eV": -1.9, "upper_mark_eV": -0.3}}, "shares_within_0.3_eV_of_the_valence_band_top_percent": {"S 3p": 91, "La 4f": 4, "La 5d": 1, "the rest": 4}, "shares_within_0.3_eV_of_the_conduction_band_bottom_percent": {"La 5d": 54, "Y 4d": 16, "S 3p": 8, "La 4f": 2, "the rest": 20}, "shares_of_the_highest_filled_state_percent": {"S 3p": 92, "La 4f": 6, "the rest": 2}, "shares_of_the_lowest_empty_state_percent": {"La 5d": 52, "Y 4d": 22, "S 3p": 7, "the rest": 19}}, "ground_state": {"method": "r²SCAN+rVV10", "program": "our DFT code", "energy_above_hull_meV_per_atom": 8, "magnetic_order": "none"}, "notes_on_the_results": {"notes": ["Part of La 5d lies far down, among the s bands, which pull its lower mark down to −10.8 eV, and can pull its centre too, which comes out at −2.47 eV, so neither is given as a value.", "Part of Y 4d lies far down, among the s bands, which pull its lower mark down to −10.7 eV, and can pull its centre too, which comes out at −2.34 eV, so neither is given as a value.", "The highest energy at which Rb 4p holds most of the states is −9.28 eV, and the next band begins 6.65 eV above that."]}, "run_times": {"this_property": ["Our DFT code, r²SCAN+rVV10 single point with density of states (16 atoms, 4×4×4 k-mesh, 8×8×8 k-mesh for the density of states): 66 s on 16 vCPUs (Intel Xeon)."]}}